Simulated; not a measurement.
{"formula": "V5Ru4Rh", "space_group": "P4/mmm", "property": "electric field gradients and quadrupole couplings", "method": {"name": "r²SCAN", "program": "dft", "known_error": "In our tests on 74 crystals, none a known magnet or with a U, 83 quadrupole couplings lay typically 10% from the measured ones, but small ones can be far off, and in four salts with nearly degenerate d orbitals Fe's Mössbauer splittings were mostly 1.6 to 3 times too large."}, "notes": ["The gradients are for atoms at rest. Vzz is the tensor's principal value of largest size. A coupling is the size of eQVzz/h, for the isotope's tabulated quadrupole moment Q (Stone, IAEA, INDC(NDS)-0833, 2021). A site's number counts its element's sites in the structure's order.", "The gradients are those of the magnetic state, whose order, uneven filling of the orbitals or slight distortion can give a site a gradient or an asymmetry that the structure's symmetry forbids. Where it makes a site's atoms differ, the largest is given. An NQR line leaves out the hyperfine field of that order, which would split it.", "The remaining notes are on the crystal's structure and ground state.", "r²SCAN can give a metal moments that are too large, or that the real one lacks, and can choose the wrong order."], "caution": "Some of these results are doubtful; see the notes after them.", "structure": {"cell": {"a": 3.006, "c": 14.991}, "sites": [["V", "1a", 0, 0, 0], ["V", "2g", 0, 0, 0.1986], ["V", "2g", 0, 0, 0.3971], ["Ru", "2h", 0.5, 0.5, 0.1001], ["Ru", "2h", 0.5, 0.5, 0.2987], ["Rh", "1d", 0.5, 0.5, 0.5]], "relaxed_in": "r²SCAN", "starting_structure": "a calculated one from the Alexandria database"}, "values": {"sites": {"V1": {"Vzz_1e21_V_per_m2": 0.04, "asymmetry": 0.0, "Vzz_axis": "along c", "isotope": "51V", "quadrupole_coupling_size_MHz": 0.056, "highest_NQR_line_MHz": 0.012}, "V2": {"Vzz_1e21_V_per_m2": -0.15, "asymmetry": 0.0, "Vzz_axis": "along c", "isotope": "51V", "quadrupole_coupling_size_MHz": 0.184, "highest_NQR_line_MHz": 0.039}, "V3": {"Vzz_1e21_V_per_m2": 0.22, "asymmetry": 0.0, "Vzz_axis": "along c", "isotope": "51V", "quadrupole_coupling_size_MHz": 0.273, "highest_NQR_line_MHz": 0.059}, "Ru1": {"Vzz_1e21_V_per_m2": -0.51, "asymmetry": 0.0, "isotope": "101Ru", "quadrupole_coupling_size_MHz": 5.64, "highest_NQR_line_MHz": 1.69}, "Ru2": {"Vzz_1e21_V_per_m2": 0.66, "asymmetry": 0.0, "isotope": "101Ru", "quadrupole_coupling_size_MHz": 7.31, "highest_NQR_line_MHz": 2.19}, "Rh": {"Vzz_1e21_V_per_m2": 2.1, "asymmetry": 0.0}}}, "ground_state": {"method": "r²SCAN", "program": "dft", "energy_above_hull_meV_per_atom": 45, "magnetic_order": "ferromagnetic"}, "notes_on_the_results": {"notes": ["At V1, a coarser mesh of k-points changes the gradient by 17%.", "At V2, a coarser mesh of k-points changes the gradient by 6%.", "At V3, a coarser mesh of k-points changes the gradient by 7%.", "By Löwdin's projections, V1's d orbitals hold 3.80 electrons, and dxy + dx²−y² − (dxz + dyz)/2 − dz² is +0.01, with z along the axis of Vzz; V2's d orbitals hold 3.80 electrons, and dxy + dx²−y² − (dxz + dyz)/2 − dz² is 0.00, with z along the axis of Vzz; V3's d orbitals hold 3.80 electrons, and dxy + dx²−y² − (dxz + dyz)/2 − dz² is 0.00, with z along the axis of Vzz. These counts move charge from anions to cations, so they compare only between sites with like neighbours, and to about 0.03 electron. A positive imbalance makes Vzz more positive, but uneven p orbitals, which aren't counted, often outweigh it.", "At Ru1, Ru2 and Rh, a coarser mesh of k-points may change the gradient by up to a quarter, or by 0.04 × 10²¹ V/m² where it is small."]}, "run_times": {"this_property": ["r²SCAN single point with electric field gradients, 2 runs (10 atoms, spin-polarised): 48 s (1,350 k-points) and 71 s (2,888 k-points) on 16 vCPUs.", "r²SCAN single point (10 atoms, 676 k-points, spin-polarised): 27 s on 16 vCPUs (AMD EPYC).", "Together these used 39 vCPU-minutes."]}}